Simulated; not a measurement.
{"material": "amorphous Hf₅₄Si₂₄La₁₁Ti₁₁ oxide", "nominal_atomic_percent": {"Hf": 18.34, "La": 3.74, "O": 66.04, "Si": 8.15, "Ti": 3.74}, "how_its_cells_were_made": "The learned potential PET-MAD-S 1.6 cooled 6 melts of about 100 atoms (starting temperature 4100 to 4400 K) at 89 to 98 K/ps, with its pressure corrected to DFT's, to 45% of their starting temperature, and then to 300 K in a few ps. VASP, in r²SCAN+rVV10 without spin, then relaxed each glass's atoms and volume at 0 K. Springs kept the hot anions from pairing. So fast a quench leaves more disorder than a real glass has, and the composition may really crystallise or unmix.", "cell": "Number 5 of 6. One cell's values scatter about the glass's.", "atoms_in_the_cell": {"Hf": 19, "La": 2, "O": 67, "Si": 9, "Ti": 4}, "structure": {"method": "A learned potential's quench, last relaxed in r²SCAN+rVV10 by our DFT code.", "cubic_cell_side_angstrom": 10.969, "positions_angstrom": {"Hf": [[6.73, 2.17, 3.3], [1.53, 8.37, 10.97], [7.82, 0.13, 9.85], [8.21, 9.47, 6.69], [10.49, 4.76, 6.71], [4.26, 2.72, 5.41], [1.55, 2.54, 8.3], [4.92, 5.67, 4.16], [3.71, 10.93, 3.93], [7.53, 6.04, 6.81], [2.74, 0.39, 0.51], [2.5, 5.98, 5.89], [4.56, 6.82, 9.16], [7.85, 2.33, 6.87], [5.03, 1.89, 8.43], [1.64, 3.28, 0.49], [9.21, 6.91, 1.19], [0.98, 5.75, 3.0], [9.96, 8.02, 8.9]], "La": [[1.38, 9.48, 6.78], [6.09, 9.33, 1.9]], "O": [[4.95, 9.24, 3.95], [0.87, 8.93, 9.16], [2.85, 6.13, 3.85], [10.64, 3.44, 8.59], [9.0, 0.52, 6.59], [5.24, 1.19, 4.44], [5.83, 2.84, 6.82], [1.59, 1.59, 1.81], [4.07, 0.34, 9.39], [8.08, 7.68, 7.68], [4.27, 7.34, 5.67], [6.06, 2.17, 1.34], [0.3, 3.46, 3.35], [5.33, 3.7, 3.81], [6.52, 6.0, 5.22], [4.64, 8.69, 8.6], [3.34, 2.21, 7.32], [10.52, 7.92, 0.06], [3.55, 2.44, 0.54], [1.83, 7.26, 7.24], [8.61, 8.64, 4.93], [2.63, 1.82, 4.44], [10.42, 2.93, 0.2], [7.88, 8.21, 1.57], [9.38, 6.31, 5.78], [3.46, 9.41, 10.83], [0.67, 5.44, 5.07], [6.7, 0.83, 8.15], [10.83, 6.12, 8.35], [2.0, 4.76, 1.64], [8.4, 4.32, 7.23], [3.91, 4.61, 5.66], [4.07, 0.02, 1.98], [1.82, 10.28, 3.67], [8.84, 1.76, 9.18], [9.98, 9.85, 2.63], [4.88, 4.62, 0.95], [8.72, 6.69, 10.02], [10.28, 5.13, 1.57], [7.72, 2.36, 4.99], [10.11, 2.8, 6.15], [9.99, 1.48, 2.51], [0.33, 8.26, 4.67], [3.56, 5.63, 7.99], [5.62, 6.65, 2.54], [1.31, 10.03, 1.09], [1.92, 4.17, 9.7], [5.48, 3.08, 9.88], [3.66, 9.98, 5.9], [6.08, 10.08, 10.45], [1.69, 1.55, 10.01], [9.86, 6.89, 3.22], [8.39, 4.11, 9.96], [2.62, 6.84, 10.02], [8.69, 0.09, 0.62], [8.12, 3.52, 2.52], [7.6, 0.27, 2.91], [1.52, 4.42, 7.15], [0.62, 0.96, 7.35], [6.24, 9.2, 6.29], [8.7, 9.71, 8.93], [1.27, 7.59, 2.02], [7.24, 5.62, 0.64], [10.2, 8.88, 7.04], [0.06, 0.67, 4.84], [5.2, 7.12, 0.06], [6.47, 5.78, 8.87]], "Si": [[9.07, 0.15, 2.19], [4.84, 8.87, 5.56], [5.05, 3.06, 0.49], [5.7, 6.0, 1.09], [10.44, 1.22, 6.22], [9.79, 7.55, 4.71], [4.63, 9.83, 9.75], [7.64, 5.51, 10.0], [9.6, 3.06, 9.75]], "Ti": [[0.67, 9.17, 2.92], [1.76, 5.81, 8.68], [0.9, 1.74, 3.51], [9.77, 3.4, 2.06]]}}, "density": {"method": "The volume that VASP's r²SCAN+rVV10 gave after the learned potential's quench.", "known_error": "It was 4% from the measured density (root mean square) in 45 oxide glasses and dense films.", "g_per_cm3": 6.52}, "thermal_conductivity": {"method": "Calculated by the harmonic theory of Allen and Feldman, in r²SCAN+rVV10 without spin, by our plane-wave PAW DFT code. That relaxed the cell's atoms again at its volume, to 0.003 eV/Å, and found its force constants by perturbation theory, at 500 eV and Γ. They were interpolated to 4×4×4 wavevectors, with the long-ranged forces of the Born charges. A mode's diffusivity sums its couplings to the others by the heat flux, and we gave that sum's delta function a Gaussian's standard deviation of 1.2 meV, which is four spacings of the lower half of the modes. The modes have Bose–Einstein statistics, and the structure is frozen at every temperature. Anharmonicity, the long free paths of sound waves, any electrons' heat and a film's interfaces are left out.", "known_error": "It usually reads low, and it failed its check on films. For about 55 bulk oxide glasses at room temperature, it gave a median 0.8 of the measured value, and 0.65 to 1.1 for eight in ten. About a quarter of those were measured as diffusivities, which we multiplied by our own heat capacities. For 19 oxide and nitride films the median was 0.8 too, but that range was 0.5 to 1.6, and it predicted the changes between one laboratory's films no better than assuming none. In–Zn and In–Ga–Zn oxides read 0.45 to 0.75, and no oxide of Hf or Zr could be checked. Other temperatures are nearly unchecked, and the cold values can be much lower still, as Si₃N₄'s was at 100 K.", "at_300_k_w_per_m_k": 0.677, "along_x_y_and_z_at_300_k_w_per_m_k": [0.667, 0.644, 0.721], "by_temperature_w_per_m_k": {"100 K": 0.348, "150 K": 0.471, "200 K": 0.561, "250 K": 0.628, "300 K": 0.677, "400 K": 0.742, "500 K": 0.78, "600 K": 0.804}}, "dielectric_response": {"method": "Perturbation theory in r²SCAN+rVV10 by our DFT code, on a shifted 2×2×2 mesh, with the ions' part from the harmonic modes at Γ. One soft mode can dominate that part in a cell.", "known_error": "These weren't themselves checked against measurements. In 356 oxide cells both constants were a median 2% above those of a method in VASP, whose static constant erred by about 25% against measured oxides. That one was 1.6 to 1.8 times too high for five of nine films with much La or Zr, and only 0.4 to 0.6 of the four highest measured constants, those of Nb₂O₅, SrTa₂O₆, LaLuO₃ and a bismuth borate.", "electronic_dielectric_constant": 3.75, "static_dielectric_constant": 15.5, "mean_born_charges_e": {"Hf": 4.9, "La": 4.43, "O": -2.27, "Si": 3.6, "Ti": 4.53}}, "run_times": ["r²SCAN+rVV10 relaxation, perturbation theory with a field and Allen–Feldman sums in our DFT code (101 atoms): 854 s on 16 vCPUs (AMD EPYC)."]}